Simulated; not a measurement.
{"formula": "YFe2AlC", "space_group": "Cmcm", "property": "Bader charges", "method": {"name": "r²SCAN, with Bader's analysis of the density", "program": "our DFT code", "known_error": "In our tests on over 100 crystals, our DFT code's and VASP's mean charges of an element differed by 0.01 e in the median, and by about 0.3 e at most, in perchlorates, where our DFT code's match a calculation with all the electrons."}, "notes": ["A Bader charge is not an oxidation state: in a salt it's usually smaller, and in an alloy it also counts how the atoms share the space.", "Our own script averages the atoms' charges, and gives any maximum of the density on a bond between two like atoms of a non-metal or metalloid to those atoms.", "Electrons between the atoms, as in an electride, count as an atom's unless the density has a maximum there.", "The remaining notes are on the crystal's structure and ground state.", "r²SCAN puts the magnetic metals Cr, Fe and Co too low in energy beside many of their compounds, so one that has been made can seem unstable, most of all where that element is among its competing phases.", "r²SCAN can give a metal moments that are too large, or that the real one lacks, and can choose the wrong order."], "values": {"mean_charges_e": {"Y": 1.8, "Fe": -0.65, "Al": 1.04, "C": -1.54}, "mean_basin_volumes_Å3": {"Y": 14.0, "Fe": 16.8, "Al": 10.3, "C": 14.0}}, "structure": {"cell": {"a": 3.602, "b": 10.886, "c": 7.322}, "sites": [["Y", "4c", 0, 0.462, 0.25], ["Fe", "8f", 0, 0.1639, 0.0508], ["Al", "4c", 0, 0.7355, 0.25], ["C", "4a", 0, 0, 0]], "relaxed_in": "r²SCAN", "starting_structure": "a calculated one from the Alexandria database"}, "ground_state": {"method": "r²SCAN", "program": "our DFT code", "energy_above_hull_meV_per_atom": 97, "magnetic_order": "antiferromagnetic"}, "run_times": {"this_property": ["Our DFT code, r²SCAN single point with Bader charges (20 atoms, 300 k-points, spin-polarised): 54 s on 16 vCPUs (AMD EPYC)."]}}